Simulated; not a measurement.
{"formula": "Y4Zn", "space_group": "C2/m", "property": "magnetic moments under pressure", "method": {"name": "r²SCAN, from cells of slightly less and more volume with the shape and atoms relaxed, at 0 K", "program": "dft", "known_error": "In our tests of r²SCAN on three strongly magnetic metals, the net moment's fall with pressure was within 12% of the measured one in two of them, but three times too small in YFe₂, and in 29 crystals whose d ln m/d ln V was 1 or more, another meta-GGA found no magnetic order in half, and typically differed by a factor of two in the rest."}, "notes": ["The remaining notes are on the crystal's structure and ground state.", "The crystal's structure is within 0.1 Å of space group I4/m."], "caution": "The crystal's structure or ground state is in some doubt; see the notes after the results.", "structure": {"cell": {"a": 12.68, "b": 3.616, "c": 8.963, "beta": 134.67}, "sites": [["Y", "4i", 0.0782, 0, 0.3429], ["Y", "4i", 0.2623, 0, 0.1857], ["Zn", "2b", 0, 0.5, 0]], "relaxed_in": "r²SCAN", "starting_structure": "a calculated one from the Alexandria database"}, "values": {"log_moment_slope_with_log_volume": 0.21, "hydrostatic_bulk_modulus_GPa": 44.3}, "ground_state": {"method": "r²SCAN", "program": "dft", "energy_above_hull_meV_per_atom": 26, "magnetic_order": "antiferromagnetic"}, "notes_on_the_results": {"notes": ["With 2% less and more volume (steps of 0.02 in ln V), and the shape and atoms relaxed, in the same magnetic order, the pressure changes by +0.91 and −0.86 GPa, which is a bulk modulus of 44.3 GPa. Each 1% of volume changes a by 0.37%, b by 0.24% and c by 0.31%, and the angles too.", "The integral of the spin density's size, which is 0.39 μB per atom, changes by −0.44% when squeezed and by +0.39% when stretched, so d ln m/d ln V is 0.21.", "The remaining notes are on the crystal's structure and ground state.", "The crystal's relaxation began in space group C2/m with 10 atoms in the primitive cell, and ended within 0.03 Å of a smaller cell in that group.", "DFT often gives a metal weak moments that the real one lacks, so this one's may not be real."]}, "run_times": {"this_property": ["r²SCAN relaxation in a fixed cell, 7 runs (10 atoms, 300 k-points, spin-polarised): from 32 s (1 step) to 77 s (4 steps) on 16 vCPUs (AMD EPYC), summing to 6.3 min."]}}